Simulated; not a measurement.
{"formula": "PaSiO4", "space_group": "I4_1/amd", "property": "electric field gradients and quadrupole couplings", "method": {"name": "r²SCAN", "program": "dft", "known_error": "In our tests on 74 crystals, none a known magnet or with a U, 83 quadrupole couplings lay typically 10% from the measured ones, but small ones can be far off, and in four salts with nearly degenerate d orbitals Fe's Mössbauer splittings were mostly 1.6 to 3 times too large."}, "notes": ["The gradients are for atoms at rest. Vzz is the tensor's principal value of largest size. A coupling is the size of eQVzz/h, for the isotope's tabulated quadrupole moment Q (Stone, IAEA, INDC(NDS)-0833, 2021).", "Spin–orbit coupling is left out, which can move the gradients at and beside Pa. In our tests it moved some heavy elements' by next to nothing, and Bi's in Bi₂Se₃ by over half.", "The gradients are those of the magnetic state, whose order, uneven filling of the orbitals or slight distortion can give a site a gradient or an asymmetry that the structure's symmetry forbids. Where it makes a site's atoms differ, the largest is given. An NQR line leaves out the hyperfine field of that order, which would split it.", "The remaining notes are on the crystal's structure and ground state.", "Few compounds of Pa have been made, so a missing competing phase is likelier than usual.", "A partly filled 5f shell has several states in r²SCAN, and a calculation can end in one that is up to 0.1 eV per atom above the lowest, with another gap and another ranking of the magnetic orders.", "r²SCAN puts the filled 5f levels of protactinium too high and the empty ones too low, so the real gap may be much wider than r²SCAN's, as it was by 1.5 to 2 eV in our tests of three dioxides.", "r²SCAN can choose the wrong magnetic order, or give one to a crystal that really has none."], "caution": "The crystal's structure or ground state is in some doubt; see the notes after the results.", "values": {"sites": {"Pa": {"Vzz_1e21_V_per_m2": null}, "Si": {"Vzz_1e21_V_per_m2": -1.89, "asymmetry": 0.0}, "O": {"Vzz_1e21_V_per_m2": 4.99, "asymmetry": 0.32, "Vzz_axis": "towards a neighbouring Si", "isotope": "17O", "quadrupole_coupling_size_MHz": 3.09, "highest_NQR_line_MHz": 0.91}}}, "structure": {"origin_choice": 2, "cell": {"a": 7.05, "c": 6.314}, "sites": [["Pa", "4a", 0, 0.75, 0.125], ["Si", "4b", 0, 0.25, 0.375], ["O", "16h", 0, 0.0719, 0.2089]], "relaxed_in": "r²SCAN", "starting_structure": "a guess, made by putting other elements into another crystal's structure, and relaxing or resizing it with learned potentials"}, "ground_state": {"method": "r²SCAN", "program": "dft", "energy_above_hull_meV_per_atom": 13, "magnetic_order": "antiferromagnetic"}, "notes_on_the_results": {"notes": ["In 10²¹ V/m², Vzz comes out as −3.87 (asymmetry 0.02) at Pa. That isn't given as a value, since the f shell may be partly filled, and this calculation can't be relied on for which of its orbitals are filled.", "By Löwdin's projections, O's p orbital along the axis of Vzz holds 1.60 electrons, and the two across it 1.72 each on average. These counts move charge from anions to cations, so they compare only between sites with like neighbours, and to about 0.03 electron. In our tests an imbalance of under 0.2 electron followed the gradient poorly.", "The remaining notes are on the crystal's structure and ground state.", "The ground state's moments on protactinium are the spins alone, without the orbital moments that spin–orbit coupling brings. The real moments on protactinium, and their order, may be quite different, or they may vanish."]}, "run_times": {"this_property": ["r²SCAN single point with electric field gradients (24 atoms, 144 k-points, spin-polarised): 2.4 min on 16 vCPUs (AMD EPYC).", "r²SCAN single point (24 atoms, 144 k-points, spin-polarised): 2.3 min on 16 vCPUs (AMD EPYC).", "Together these used 74 vCPU-minutes."]}}